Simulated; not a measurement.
{"formula": "Ni2PdF6", "space_group": "P-31m", "property": "refractive index and optical absorption", "method": {"name": "r²SCAN+U by independent particles, moved to HSE06's gap, without excitons, local fields, phonons or spin–orbit coupling", "program": "dft", "known_error": "We have no test on magnets, and in our tests on 54 other crystals with direct gaps over 1.2 eV, it missed the refractive index measured below the gap by 3% on average."}, "notes": ["In a magnet one shift for all transitions is crude, and those within an ion's own shell, which colour many such crystals, are missing.", "The onsets share the error of HSE06's gap. In our tests on 44 magnetic insulators of 3d metals, HSE06 missed the measured gap, mostly an edge of absorption, by 0.7 eV on average, and was usually too wide.", "The remaining notes are on the crystal's structure and ground state.", "r²SCAN+U can choose the wrong magnetic order, or give one to a crystal that really has none."], "caution": "The crystal's structure or ground state is in some doubt; see the notes after the results.", "structure": {"cell": {"a": 5.176, "c": 4.636}, "sites": [["Ni", "2c", "1/3", "2/3", 0], ["Pd", "1b", 0, 0, 0.5], ["F", "6k", 0.3481, 0, 0.2317]], "relaxed_in": "r²SCAN+U (U = 2.4 eV on Ni)", "starting_structure": "a calculated one from the Alexandria database"}, "values": {"refractive_index_at_long_wavelengths": 1.65, "electronic_permittivity": 2.71, "refractive_index_at_589_nm": 1.67, "refractive_index_at_589_nm_by_polarisation": {"across c": 1.68, "along c": 1.67}, "birefringence_at_long_wavelengths": 0.012, "birefringence_at_589_nm": 0.011, "abbe_number": 33, "onset_of_direct_absorption_at_1_per_μm_eV": 4.21, "onset_above_band_gap_eV": 0.47, "onset_of_direct_absorption_at_10_per_μm_eV": 5.15, "direct_absorption_at_589_nm_per_μm": 0, "efficiency_of_an_ideal_solar_cell_0.5_μm_thick_by_direct_absorption_percent": 0.0}, "ground_state": {"method": "r²SCAN+U", "program": "dft", "energy_above_hull_meV_per_atom": 14, "magnetic_order": "ferrimagnetic"}, "notes_on_the_results": {"notes": ["Every transition is moved up by 1.70 eV, which makes the least direct gap 4.14 eV, as in HSE06. The band gap in HSE06 is 3.75 eV, and without a phonon or the flip of a spin nothing is absorbed between the two.", "The transition across r²SCAN+U's least direct gap, at L, is forbidden or nearly so: its Kane energy 2|p|²/m is under 0.01 eV. No transition at that point up to 3.0 eV higher has a mean Kane energy of 1 eV.", "The polarisations' onsets lie close together: their spread, from where one reaches 1 per μm to where all do, is 0.03 eV.", "Up to 11 eV, the mean ε₂, smoothed, has 5 peaks, of which the lowest in energy and the most prominent are 0.51 at 4.5 eV, 2.5 at 5.4 eV, 1.5 at 7.8 eV and 2.3 at 10.1 eV.", "The remaining notes are on the crystal's structure and ground state.", "The crystal has moments on Pd, which has no U, and in our tests on such compounds the gap in r²SCAN+U was typically a third of HSE06's."]}, "run_times": {"this_property": ["HSE06 single point with band energies (9 atoms, 80 k-points, bands at 3 k-points, spin-polarised): 30 s on 16 vCPUs (AMD EPYC).", "r²SCAN+U single point with independent-particle optics, 2 runs (9 atoms, 392 k-points, spin-polarised): 50 s (1 k-point for the optics, 28 empty bands) and 10 min (41 empty bands) on 4 vCPUs (AMD EPYC).", "Together these used 52 vCPU-minutes."]}}